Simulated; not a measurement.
{"formula": "SrCeO3", "space_group": "Pnma", "property": "relaxed structure and formation energy", "method": {"name": "r²SCAN", "program": "dft", "known_error": "On oxides and halides in our tests, it missed measured formation enthalpies by 0.07 eV per atom and volumes by 1% on average."}, "notes": ["A learned potential took the relaxation's first steps, and DFT finished it. No distortion of lower symmetry was looked for, except any that an order of spins or orbitals brings, so the crystal may be unstable against one.", "The hull is built from a list of measured and predicted phases of these elements, in the same method. Most of those were relaxed by a learned potential and then loosely by DFT, which in a few left the potential's cell as it was.", "A label such as O1 counts that element's sites, in the structure's order.", "The formation energy is relative to fcc Sr (ferromagnetic in r²SCAN, unlike the real metal; the moments lower that metal by about 8 meV per Sr atom), fcc Ce and O₂ molecules.", "The gap in r²SCAN is typically 20 to 30% too narrow, by our tests."], "structure": {"cell": {"a": 6.172, "b": 8.599, "c": 6.008}, "sites": [["Sr", "4c", 0.0479, 0.25, 0.4864], ["Ce", "4a", 0, 0, 0], ["O", "4c", 0.4542, 0.25, 0.6083], ["O", "8d", 0.2015, 0.5585, 0.7009]], "relaxed_in": "r²SCAN", "before_relaxation": {"source": "a calculated one from the Materials Project", "space_group": "Pnma", "cell": {"a": 6.174, "b": 8.601, "c": 6.004}, "sites": [["Sr", "4c", 0.0481, 0.25, 0.4873], ["Ce", "4a", 0, 0, 0], ["O", "4c", 0.4543, 0.25, 0.6078], ["O", "8d", 0.2007, 0.5576, 0.7001]]}}, "values": {"formation_energy_eV_per_atom": -3.429, "energy_above_hull_meV_per_atom": 21, "cohesive_energy_eV_per_atom": 6.29, "band_gap_eV": 2.58, "gap_is_direct": true, "least_direct_gap_eV": 2.58, "density_g_per_cm3": 5.74, "volume_Å3_per_atom": 15.94, "magnetic_order": "none", "dimensions_of_bonding": 3, "is_polar": false, "nearest_neighbours_Å": {"Ce–O": 2.24, "Sr–O": 2.5}, "neighbours": {"Sr": "8 O at 2.50 to 3.10 Å [1 more O at 3.62 Å]", "Ce": "6 O (2 at 2.24 and 4 at 2.26 Å) [CeO₆ octahedron]", "O1": "2 Ce at 2.26 Å (143° apart) and 2 Sr at 2.50 and 2.61 Å", "O2": "2 Ce at 2.24 and 2.26 Å (146° apart) and 3 Sr (1 at 2.52, 1 at 2.84 and 1 at 3.10 Å)"}, "shortest_distances_of_other_pairs_Å": {"Sr–Ce": 3.52}, "lowest_mixture_of_other_formulas": [{"formula": "Sr2CeO4", "space_group": "Pbam", "share_of_atoms": 0.7, "formation_energy_eV_per_atom": -3.335, "structure_is_from": "the Materials Project"}, {"formula": "CeO2", "space_group": "Fm-3m", "share_of_atoms": 0.3, "formation_energy_eV_per_atom": -3.718, "structure_is_from": "the Materials Project"}], "energy_above_that_mixture_meV_per_atom": 21}, "measured": ["The measured enthalpy of formation is −3.497 eV per atom, at 298 K, by solution calorimetry, taken here to be of the form with space group Pnma (assessed by Cordfunke et al., 1998).", "A measured enthalpy of formation is usually for about 298 K, and from the elements in their standard states. It includes zero-point motion and the heat that the compound and its elements take up from 0 K, which a calculated formation energy leaves out.", "Measured: density 5.81 g/cm³ (orthorhombic perovskite, 298 K, theoretical density from lattice parameters, X-ray diffraction).", "Measured: density 5.854 g/cm³ (perovskite, from unit-cell volume).", "Measured: formation enthalpy -1687 kJ/mol (298.15 K, solution calorimetry in HCl + KI).", "Measured: formation enthalpy -1687 kJ/mol, or -3.497 eV/atom (298.15 K, solution calorimetry in HCl + KI)."], "notes_on_the_results": {"notes": ["Through its 8 O, Sr shares faces with 2 Ce, edges with 4 Sr and 4 Ce, and corners with 6 Sr and 2 Ce. Through its 6 O, Ce shares faces with 2 Sr, edges with 4 Sr, and corners with 2 Sr and 6 Ce (Ce–O–Ce 143 to 146°).", "Learned potentials relaxed some other structures of this formula and put them higher, and DFT didn't calculate them, so one may still be lower. The nearest are in space groups Imma and R-3c, and are estimated to lie about 20 and 30 meV per atom higher.", "The relaxed crystal is itself among the listed phases, one from the Materials Project, and the Materials Project or the COD lists a sample in its space group.", "No moments survive from a start with parallel spins.", "The band gap is direct, at Γ."]}, "run_times": {"relaxation_and_ground_state": ["r²SCAN single point (20 atoms, 36 k-points, spin-polarised): 4 s on one H100 GPU.", "r²SCAN single point (20 atoms, 108 k-points): 63 s on 4 vCPUs (Intel Xeon 6975P-C).", "r²SCAN relaxation (20 atoms, 36 k-points, 5 steps): 78 s on 4 vCPUs (Intel Xeon Platinum 8488C).", "r²SCAN single point with band energies, 2 runs (20 atoms, 36 k-points): 23 s (bands at 4 k-points) and 80 s (bands at 72 k-points) on 4 vCPUs (Intel Xeon Platinum 8488C).", "Together these used 16 vCPU-minutes and 4 s of an H100."]}}